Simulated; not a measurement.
{"formula": "La4RuPd3", "space_group": "Pmm2", "property": "plasma frequency and Fermi velocity", "method": {"name": "r²SCAN", "program": "The DFT code and BoltzTraP2 26.3.1", "known_error": "In our tests on 28 metals, its plasma frequencies missed the measured ones by 13% in the median and were mostly too high, most of all in the magnets Fe and FeSn, at 1.7 and 2.6 times the measured."}, "notes": ["BoltzTraP2 interpolated the bands from 195 irreducible k-points. The sums over the Fermi surface are at 300 K, without spin–orbit coupling. The plasma frequency is Drude's, unscreened. All electrons are taken to have one mean free path λ, which isn't calculated. Correlations that make electrons heavier are left out."], "structure": {"cell": {"a": 3.958, "b": 4.666, "c": 10.813}, "sites": [["La", "1a", 0, 0, 0], ["La", "1b", 0, 0.5, 0.2908], ["La", "1c", 0.5, 0, 0.5337], ["La", "1d", 0.5, 0.5, 0.7977], ["Ru", "1a", 0, 0, 0.7723], ["Pd", "1b", 0, 0.5, 0.5744], ["Pd", "1c", 0.5, 0, 0.2442], ["Pd", "1d", 0.5, 0.5, 0.0791]], "relaxed_in": "r²SCAN", "starting_structure": "a calculated one from the Alexandria database"}, "values": {"plasma_frequency_eV": 3.63, "rms_fermi_velocity_1e5_m_per_s": 4.47, "resistivity_times_mean_free_path_1e-16_ohm_m2": 17.4, "lowest_plasma_frequency_eV": 3.16, "highest_plasma_frequency_eV": 4.01, "resistivity_times_mean_free_path_along_best_axis_1e-16_ohm_m2": 15.0, "resistivity_times_mean_free_path_along_worst_axis_1e-16_ohm_m2": 22.7}, "ground_state": {"method": "r²SCAN", "program": "dft", "energy_above_hull_meV_per_atom": 2, "magnetic_order": "none"}, "notes_on_the_results": {"notes": ["The plasma frequency is 4.01 eV along b, 3.67 along a and 3.16 along c, with a root mean square of 3.63. On their own k-mesh, these sums have 0.63 states per eV and atom at the Fermi level.", "The resistivity times λ is 15.0 × 10⁻¹⁶ Ω m² along b, 16.4 along a and 22.7 along c, with a harmonic mean of 17.4."]}, "run_times": {"this_property": ["r²SCAN single point with band energies (8 atoms, 210 k-points, bands at 72 k-points): 44 s on 4 vCPUs (AMD EPYC).", "r²SCAN single point with band energies, 2 runs (8 atoms, 210 k-points): 20 s (bands at 195 k-points) and 33 s (bands at 320 k-points) on 16 vCPUs (AMD EPYC).", "BoltzTraP2, band interpolation and Boltzmann transport, 2 runs (8 atoms, 7 bands): 4 s (72 irreducible k-points) and 4 s (195 irreducible k-points) on 4 vCPUs (AMD EPYC).", "Together these used 18 vCPU-minutes."]}}